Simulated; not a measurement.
{"formula": "Ni2VGa", "space_group": "Fm-3m", "property": "relaxed structure and ground state", "method": {"name": "LDA", "program": "dft", "in_general": "The crystal is relaxed with density functional theory in a plane-wave PAW code, using LDA, the local density approximation, with spin. DFT starts from a learned potential's guess (PET-MAD or PET-OMat) where that lies near the starting structure, and from the starting structure too where the guess goes far. A few collinear magnetic orders are tried wherever a moment survives, and the relaxation keeps the starting symmetry unless such an order lowers it. All this is at 0 K, for perfectly ordered crystals, without zero-point energy, spin–orbit coupling, a Hubbard U or long-range dispersion forces.", "caveats": ["Its PAW files were made for PBE, and in tests two programs' LDA formation energies typically differed by 0.01 eV per atom, and by 0.02 in oxides."]}, "values": {"volume_Å3_per_atom": 11.35, "density_g_per_cm3": 8.71, "formation_energy_eV_per_atom": -0.327, "band_gap_eV": 0.0, "magnetic_order": "none"}, "structure": {"cell": {"a": 5.663}, "sites": [["Ni", "8c", 0.25, 0.25, 0.25], ["V", "4a", 0, 0, 0], ["Ga", "4b", 0.5, 0.5, 0.5]], "relaxed_in": "LDA", "starting_structure": "a measured one from the Crystallography Open Database", "before_relaxation": {"space_group": "Fm-3m", "cell": {"a": 5.806}, "sites": [["Ni", "8c", 0.25, 0.25, 0.25], ["V", "4a", 0, 0, 0], ["Ga", "4b", 0.5, 0.5, 0.5]]}}, "measured": ["Measured at an unlisted temperature: a = 5.806 Å (Dopovidi Akademii Nauk Ukrains'koi RSR, page 1329, 1962; COD 1522462). The relaxed volume is 7.2% smaller."], "notes_on_the_results": {"notes": ["Relaxed Ni₂VGa: space group Fm-3m, 4 atoms in the primitive cell, 11.35 Å³ per atom, 8.71 g/cm³", "Neighbours: Ni has 4 Ga at 2.45 Å, 4 V at 2.45 Å and 6 Ni at 2.83 Å. V has 8 Ni at 2.45 Å and 6 Ga at 2.83 Å. Ga has 8 Ni at 2.45 Å and 6 V at 2.83 Å.", "Formation energy: −0.327 eV per atom, from ferromagnetic fcc Ni (space group Fm-3m), bcc V (space group Im-3m) and α-Ga (space group Cmce).", "Magnetism: no moments. No lower state came from starting with parallel or opposed spins.", "Band gap (LDA): none, so it is a metal. The density of states at the Fermi level, averaged over about 0.1 eV, is 0.83 per eV per atom."]}, "run_times": {"this_calculation": ["LDA single point, 13 runs: from 5 s (4 atoms, 9×9×9 k-mesh, light settings) to 16 s (8 atoms, 512 k-points, spin-polarised, light settings) on 4 vCPUs (Intel Xeon), summing to 1.9 min.", "LDA relaxation, 2 runs (4 atoms): 8 s (9×9×9 k-mesh, 5 steps) and 13 s (17×17×17 k-mesh, 4 steps) on 4 vCPUs (Intel Xeon).", "LDA single point with band energies (4 atoms, 1,024 k-points, bands at 145 k-points): 11 s on 4 vCPUs (Intel Xeon).", "Together these used 9.7 vCPU-minutes."]}}